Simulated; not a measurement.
{"formula": "La6CoRhPt2", "space_group": "R3", "property": "electric field gradients and quadrupole couplings", "method": {"name": "r²SCAN", "program": "dft", "known_error": "These runs use's own PAW data, which differ from the ground state's."}, "notes": ["The gradients are for atoms at rest. Vzz is the tensor's principal value of largest size. A coupling is the size of eQVzz/h, for the isotope's tabulated quadrupole moment Q (Stone, IAEA, INDC(NDS)-0833, 2021). A site's number counts its element's sites in the structure's order.", "Spin–orbit coupling is left out, which can move the gradients at and beside Pt. In our tests it moved some heavy elements' by next to nothing, and Bi's in Bi₂Se₃ by over half.", "The remaining notes are on the crystal's structure and ground state.", "r²SCAN puts the magnetic metals Cr, Fe and Co too low in energy beside many of their compounds, so one that has been made can seem unstable, most of all where that element is among its competing phases."], "caution": "Some of these results are doubtful; see the notes after them.", "structure": {"cell": {"a": 7.206, "c": 19.93}, "sites": [["La", "9b", 0.0032, 0.6612, 0], ["La", "9b", 0.0006, 0.3159, 0.8316], ["Co", "3a", 0, 0, 0.7436], ["Rh", "3a", 0, 0, 0.245], ["Pt", "3a", 0, 0, 0.0855], ["Pt", "3a", 0, 0, 0.5821]], "relaxed_in": "r²SCAN", "starting_structure": "a calculated one from the Alexandria database"}, "values": {"sites": {"La1": {"Vzz_1e21_V_per_m2": 8.59, "asymmetry": 0.98, "isotope": "139La", "quadrupole_coupling_size_MHz": 42.8, "highest_NQR_line_MHz": 8.22}, "La2": {"Vzz_1e21_V_per_m2": 7.72, "asymmetry": 0.78, "isotope": "139La", "quadrupole_coupling_size_MHz": 38.5, "highest_NQR_line_MHz": 7.71}, "Co": {"Vzz_1e21_V_per_m2": -1.1, "asymmetry": 0.0, "isotope": "59Co", "quadrupole_coupling_size_MHz": 11.2, "highest_NQR_line_MHz": 2.39}, "Rh": {"Vzz_1e21_V_per_m2": -3.93, "asymmetry": 0.0}, "Pt1": {"Vzz_1e21_V_per_m2": -12.3, "asymmetry": 0.0, "Vzz_axis": "along c (towards a neighbouring Rh)"}, "Pt2": {"Vzz_1e21_V_per_m2": -11.8, "asymmetry": 0.0, "Vzz_axis": "along c (towards a neighbouring Co)"}}}, "ground_state": {"method": "r²SCAN", "program": "dft", "energy_above_hull_meV_per_atom": 101, "magnetic_order": "none"}, "notes_on_the_results": {"notes": ["By Löwdin's projections in the DFT code, Pt1's d orbitals hold 8.97 electrons, and dxy + dx²−y² − (dxz + dyz)/2 − dz² is 0.00, with z along the axis of Vzz; Pt2's d orbitals hold 8.97 electrons, and dxy + dx²−y² − (dxz + dyz)/2 − dz² is +0.01, with z along the axis of Vzz. These counts move charge from anions to cations, so they compare only between sites with like neighbours, and to about 0.03 electron. A positive imbalance makes Vzz more positive, but uneven p orbitals, which aren't counted, often outweigh it.", "The gradient at Pt1 and Pt2 is what is left of large parts that cancel.", "At La1, La2, Co and Rh, a coarser mesh of k-points may change the gradient by up to a quarter, or by 0.04 × 10²¹ V/m² where it is small.", "We haven't compared a gradient at Pt1 and Pt2 with measurement, so the known error doesn't cover it.", "Where the asymmetry is near 1, Vzz's sign and axis say little."]}, "run_times": {"this_property": ["r²SCAN single point with electric field gradients (10 atoms, 12×12×12 k-mesh): 2.8 min on 16 vCPUs (Intel Xeon).", "r²SCAN single point with electric field gradients on a coarser k-mesh as a check (10 atoms, 9×9×9 k-mesh): 3.3 min on 4 vCPUs (Intel Xeon).", "r²SCAN single point (10 atoms, 7×7×7 k-mesh): 28 s on 16 vCPUs (AMD EPYC).", "Together these used 65 vCPU-minutes."]}}